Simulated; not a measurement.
{"formula": "NiPd3Zn", "space_group": "C2/c", "property": "orbital make-up of the electronic states", "method": {"name": "r²SCAN, with Löwdin's projections of the states", "program": "our DFT code", "known_error": "In our tests on 61 crystals, our DFT code and VASP agreed within 0.05 eV on a centre and 1 point on a share nine times in ten, but another choice of orbitals often changes a share by 10 to 60% of itself, and typically moves a centre by 0.1 eV, or by 0.3 for an early metal's d and 0.7 for a metal's p."}, "notes": ["Our DFT code projects the states on free atoms' orbitals, made orthogonal by Löwdin's method, and our own script averages over energy, so counts and shares are approximate.", "A shell's centre is the mean energy of the middle 80% of its filled states, over all its element's atoms, and its marks are the means around their 10% and 90% points. Its count includes its share of the bonds, so a formally empty shell has one too.", "In our tests against measurement (in arXiv:1505.05245 and arXiv:2007.11150), r²SCAN put the d states of Zn and Cd 1.6 to 3.2 eV too high.", "Energies are from the Fermi level, and states are counted down to −12 eV, or −17 for Zn 3d. A shell may have gaps between its marks, so its centre is a mean and needn't be a level. Weight in a distant band can pull a mark far out, and the centre too.", "Densities of states are of both spins, and are converged to about 5%, except beside narrow peaks and in dips. Those at the Fermi level are averaged over about 0.1 eV, so beside a steep edge they take in its tail.", "The rest of the states lies in shells that aren't named, such as most elements' outer s, or in no orbital, as between the atoms. Most metals' empty p shells aren't projected on, so their neighbours' counts and shares take in part of that weight.", "The remaining notes are on the crystal's structure and ground state.", "r²SCAN can give a metal moments that are too large, or that the real one lacks, and can choose the wrong order."], "structure": {"cell": {"a": 4.48, "b": 14.137, "c": 4.472, "beta": 102.6}, "sites": [["Ni", "4e", 0, 0.1492, 0.25], ["Pd", "4e", 0, 0.5579, 0.25], ["Pd", "4e", 0, 0.7519, 0.25], ["Pd", "4e", 0, 0.9447, 0.25], ["Zn", "4e", 0, 0.3485, 0.25]], "relaxed_in": "r²SCAN", "starting_structure": "a calculated one from the Alexandria database"}, "values": {"filled_shells": {"Ni 3d": {"electrons_per_atom": 8.7, "centre_eV": -1.97, "lower_mark_eV": -4.0, "upper_mark_eV": -0.6}, "Pd 4d": {"electrons_per_atom": 9.4, "centre_eV": -2.87, "lower_mark_eV": -4.8, "upper_mark_eV": -1.0}, "Zn 3d": {"electrons_per_atom": 10.0, "centre_eV": -7.13, "lower_mark_eV": -7.2, "upper_mark_eV": -6.4}}, "states_at_the_fermi_level_per_eV_per_atom": 0.74, "mean_states_per_eV_per_atom_in_ranges_from_the_fermi_level": {"−1.5 to 0 eV": 1.37, "−0.3 to 0 eV": 0.63, "0 to 0.3 eV": 0.67, "0 to 1.5 eV": 0.41}, "shares_at_the_fermi_level_percent": {"Pd 4d": 42, "Ni 3d": 40, "the rest": 18}, "states_at_the_fermi_level_per_eV_per_atom_of_its_element": {"Ni 3d": 1.48, "Pd 4d": 0.52, "Zn 3d": 0.01}}, "ground_state": {"method": "r²SCAN", "program": "our DFT code", "energy_above_hull_meV_per_atom": 60, "magnetic_order": "ferromagnetic"}, "notes_on_the_results": {"notes": ["Within 1.5 eV of the Fermi level the density of states, per eV and atom and averaged over about 0.1 eV, is highest (2.12) at −1.05 eV. Within 1.5 eV of the Fermi level it is lowest (0.27) at +1.15 eV."]}, "run_times": {"this_property": ["Our DFT code, r²SCAN single point with density of states (10 atoms, 648 k-points, 3,840-point k-mesh for the density of states, spin-polarised): 5.7 min on 16 vCPUs (Intel Xeon)."]}}